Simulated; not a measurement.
{"material": "amorphous Al₀.₅Ti₀.₅O₁.₅N₀.₁₇ on monolayer MoS₂", "family": "amorphous insulators on monolayer channels", "design": {"channel": "MoS2", "host": "Ti", "guest": "Al", "share": 0.5, "nitrogen": 0.1}, "what": "one cell of amorphous Al₀.₅Ti₀.₅O₁.₅N₀.₁₇", "formula": "Al21Ti21N7O63", "method": "Quenched from the melt with the learned potential PET-MAD, which also gave the vibrations, and relaxed with its cell in r²SCAN (our DFT code). The gap with vibrations is from one snapshot, so its difference from the gap at rest is noisy. A gap is at Γ. It passes over one filled level for every 20 anions, and up to as many empty ones that are spread over fewer than ten atoms. The optical permittivity is from r²SCAN in VASP.", "check_against_measurements": {"summary": "This method failed its check, against 20 barriers for holes by photoemission on MoS₂ and WS₂ of one or more layers. A change of insulator was 1.31 eV off (root mean square), where 0.5 was allowed and predicting no change gives 1.28. The values were 1.0 eV off, and the worst, one each of TiO₂ and ZnO, 2.5 eV. Three changes of channel on silica were 0.95 eV off, against 0.57. Six conduction edges by internal photoemission were from 0.4 eV too low to 1.4 eV too high. These figures are from before hydrogen was tethered to the anions in the melt. The channel's gap, which the barrier for electrons subtracts, is unchecked, as are the density, the permittivity and the bonds.", "properties": {}}, "caveats": ["By our own rule, a cell is partly crystallised if its cations' strongest Bragg peak is over half a perfect crystal's. Glassy ones have 0.15 to 0.4 of it, and some lie between.", "The hybrid's gaps of these glasses can miss those of real films by about 2 eV either way. Silica's is 9.9 eV against a measured 8.9 (Afanas'ev and Stesmans, 2000)."], "quench_ps": 13.8, "partly_crystallised": false, "density_g_cm3": 3.157, "optical_permittivity_zz": 4.03, "gap_ev": {"r2scan": 3.141, "hse06": 4.059, "dielectric_dependent_pbe0": 4.808, "dielectric_dependent_pbe0_with_vibrations": 4.889}, "cations": {"Al": {"anions_around": 4.476, "median_bond_angstrom": 1.808}, "Ti": {"anions_around": 5.238, "median_bond_angstrom": 1.951}}, "largest_force_left_ev_angstrom": 0.181, "structure_from_learned_potential": {"lattice_angstrom": [[11.191, 0.0, 0.0], [0.0, 11.191, 0.0], [0.0, 0.0, 11.191]], "sites_fractional": [["O", 0.3024, 0.2935, 0.9848], ["O", 0.2023, 0.4407, 0.1451], ["O", 0.0869, 0.2378, 0.0622], ["O", 0.3545, 0.7106, 0.2407], ["Al", 0.4228, 0.3761, 0.3233], ["Al", 0.286, 0.957, 0.0463], ["Al", 0.6725, 0.2642, 0.3075], ["Ti", 0.991, 0.9009, 0.3893], ["O", 0.606, 0.1535, 0.2118], ["O", 0.4074, 0.5192, 0.0966], ["N", 0.9179, 0.1664, 0.8811], ["Ti", 0.4206, 0.5598, 0.7259], ["O", 0.8227, 0.3709, 0.5965], ["O", 0.7844, 0.7819, 0.2539], ["O", 0.676, 0.7359, 0.5379], ["Ti", 0.9174, 0.5825, 0.9204], ["Al", 0.178, 0.2392, 0.6799], ["O", 0.7246, 0.2021, 0.4436], ["N", 0.3944, 0.6016, 0.5528], ["Al", 0.7107, 0.2638, 0.6053], ["O", 0.8275, 0.6458, 0.0493], ["Al", 0.4087, 0.6836, 0.3951], ["O", 0.7828, 0.3244, 0.2146], ["Al", 0.8943, 0.4859, 0.6596], ["O", 0.0433, 0.0566, 0.3596], ["O", 0.9706, 0.7259, 0.87], ["Al", 0.4982, 0.2632, 0.7482], ["O", 0.5724, 0.3787, 0.3306], ["O", 0.4124, 0.06, 0.0513], ["O", 0.0507, 0.4936, 0.9106], ["O", 0.3676, 0.8177, 0.0382], ["O", 0.4888, 0.129, 0.8249], ["O", 0.9561, 0.9415, 0.7725], ["Al", 0.7544, 0.0583, 0.4937], ["O", 0.6766, 0.0933, 0.9744], ["O", 0.3394, 0.3209, 0.4493], ["N", 0.6535, 0.457, 0.0097], ["O", 0.3509, 0.52, 0.3404], ["O", 0.8411, 0.9396, 0.4384], ["Ti", 0.3632, 0.4327, 0.9535], ["Ti", 0.8293, 0.0727, 0.9998], ["Ti", 0.255, 0.4794, 0.5093], ["O", 0.2767, 0.461, 0.6731], ["Ti", 0.2915, 0.7374, 0.5977], ["O", 0.799, 0.1137, 0.6372], ["N", 0.3433, 0.8293, 0.4754], ["O", 0.7377, 0.789, 0.7813], ["O", 0.2744, 0.5386, 0.8703], ["Ti", 0.9729, 0.6956, 0.2552], ["O", 0.1325, 0.2544, 0.2712], ["Ti", 0.7312, 0.7842, 0.1024], ["Al", 0.5476, 0.5741, 0.0463], ["Ti", 0.0684, 0.4561, 0.248], ["O", 0.0746, 0.1129, 0.6627], ["O", 0.4652, 0.9217, 0.846], ["O", 0.87, 0.6364, 0.607], ["O", 0.8885, 0.3968, 0.0058], ["Ti", 0.4611, 0.9445, 0.429], ["Al", 0.426, 0.7768, 0.8929], ["O", 0.0119, 0.8529, 0.2307], ["Ti", 0.033, 0.6894, 0.5715], ["Ti", 0.0089, 0.2971, 0.9341], ["O", 0.2421, 0.1158, 0.4825], ["Al", 0.1884, 0.2528, 0.4218], ["O", 0.1756, 0.636, 0.5095], ["O", 0.249, 0.9586, 0.6978], ["O", 0.1393, 0.7459, 0.7054], ["Ti", 0.1215, 0.8854, 0.7877], ["O", 0.1246, 0.4514, 0.3911], ["N", 0.9733, 0.7192, 0.4137], ["O", 0.8117, 0.5273, 0.7984], ["Ti", 0.7202, 0.6718, 0.6759], ["Al", 0.5329, 0.0348, 0.9471], ["O", 0.6696, 0.3016, 0.7691], ["O", 0.5431, 0.2505, 0.5952], ["Al", 0.8646, 0.8394, 0.8534], ["O", 0.6013, 0.6798, 0.1444], ["O", 0.1428, 0.3233, 0.5542], ["O", 0.9061, 0.094, 0.1419], ["Al", 0.928, 0.0978, 0.7308], ["Al", 0.2849, 0.5741, 0.1976], ["Ti", 0.0583, 0.1048, 0.2029], ["Al", 0.4003, 0.0273, 0.7345], ["Al", 0.2309, 0.2846, 0.1269], ["Al", 0.4077, 0.1773, 0.5296], ["O", 0.6015, 0.8887, 0.0809], ["O", 0.8283, 0.8997, 0.9931], ["O", 0.1187, 0.3179, 0.8014], ["Ti", 0.4792, 0.8114, 0.1822], ["Al", 0.1509, 0.4797, 0.7828], ["O", 0.4475, 0.0236, 0.5852], ["O", 0.4222, 0.9515, 0.2522], ["Ti", 0.6445, 0.4443, 0.8407], ["N", 0.4702, 0.4098, 0.8221], ["N", 0.5408, 0.7843, 0.351], ["O", 0.0784, 0.885, 0.5359], ["O", 0.1882, 0.9186, 0.9239], ["Al", 0.1646, 0.0132, 0.5678], ["O", 0.188, 0.0323, 0.1437], ["O", 0.5089, 0.6463, 0.9127], ["O", 0.0449, 0.5273, 0.671], ["O", 0.4516, 0.1186, 0.3852], ["Ti", 0.4562, 0.1193, 0.2157], ["O", 0.598, 0.562, 0.7079], ["O", 0.3332, 0.199, 0.685], ["Ti", 0.6938, 0.8189, 0.4029], ["Ti", 0.7894, 0.4472, 0.1196], ["O", 0.9163, 0.5232, 0.2307], ["O", 0.124, 0.6206, 0.2252], ["O", 0.6309, 0.9655, 0.4578], ["O", 0.3676, 0.2679, 0.2139], ["O", 0.372, 0.7238, 0.7507]]}, "structure_after_r2scan": {"lattice_angstrom": [[11.151, 0.017, -0.406], [0.017, 11.388, -0.156], [-0.406, -0.156, 11.106]], "sites_fractional": [["O", 0.3165, 0.3003, 0.9755], ["O", 0.2084, 0.4362, 0.1436], ["O", 0.1098, 0.2235, 0.0442], ["O", 0.3533, 0.7077, 0.2397], ["Al", 0.4261, 0.3717, 0.339], ["Al", 0.2774, 0.9629, 0.0403], ["Al", 0.6719, 0.266, 0.3075], ["Ti", 0.9854, 0.8797, 0.3811], ["O", 0.6007, 0.1592, 0.2036], ["O", 0.418, 0.5276, 0.0899], ["N", 0.909, 0.1839, 0.8793], ["Ti", 0.4207, 0.5693, 0.7271], ["O", 0.8087, 0.3697, 0.6016], ["O", 0.7737, 0.8294, 0.2618], ["O", 0.6718, 0.7652, 0.5629], ["Ti", 0.9283, 0.57, 0.942], ["Al", 0.161, 0.2044, 0.6787], ["O", 0.7271, 0.1992, 0.4417], ["N", 0.4171, 0.5928, 0.5537], ["Al", 0.706, 0.2585, 0.6056], ["O", 0.8744, 0.6289, 0.0983], ["Al", 0.422, 0.6816, 0.4036], ["O", 0.7714, 0.3278, 0.2129], ["Al", 0.8846, 0.4825, 0.6667], ["O", 0.0301, 0.0512, 0.3385], ["O", 0.9723, 0.711, 0.8983], ["Al", 0.5199, 0.2624, 0.7635], ["O", 0.5759, 0.3759, 0.3464], ["O", 0.4003, 0.0653, 0.0519], ["O", 0.0523, 0.4789, 0.8979], ["O", 0.3569, 0.8237, 0.0311], ["O", 0.4838, 0.1331, 0.8315], ["O", 0.9254, 0.9503, 0.8061], ["Al", 0.763, 0.0599, 0.4906], ["O", 0.6799, 0.0884, 0.9675], ["O", 0.3444, 0.325, 0.4635], ["N", 0.6732, 0.4858, 0.0096], ["O", 0.3625, 0.5184, 0.3376], ["O", 0.8583, 0.9427, 0.4638], ["Ti", 0.3716, 0.4376, 0.9442], ["Ti", 0.8341, 0.07, 0.9823], ["Ti", 0.2804, 0.5058, 0.5127], ["O", 0.2732, 0.4566, 0.6619], ["Ti", 0.2585, 0.7938, 0.589], ["O", 0.7887, 0.116, 0.6407], ["N", 0.3615, 0.8203, 0.4783], ["O", 0.7393, 0.7691, 0.8125], ["O", 0.2704, 0.535, 0.8615], ["Ti", 0.9799, 0.672, 0.2447], ["O", 0.1242, 0.2616, 0.2638], ["Ti", 0.716, 0.8275, 0.1091], ["Al", 0.5514, 0.5901, 0.035], ["Ti", 0.0833, 0.4388, 0.2609], ["O", 0.0643, 0.0804, 0.7013], ["O", 0.4592, 0.9252, 0.8471], ["O", 0.8532, 0.6254, 0.6106], ["O", 0.9184, 0.3964, 0.0331], ["Ti", 0.4669, 0.9464, 0.4327], ["Al", 0.4059, 0.7851, 0.8818], ["O", 0.0138, 0.8237, 0.2268], ["Ti", 0.0182, 0.6681, 0.5723], ["Ti", 0.0164, 0.2987, 0.9293], ["O", 0.2649, 0.1189, 0.4273], ["Al", 0.1946, 0.2676, 0.4172], ["O", 0.1784, 0.648, 0.5262], ["O", 0.2579, 0.9399, 0.6924], ["O", 0.0704, 0.7851, 0.6806], ["Ti", 0.1112, 0.9286, 0.7635], ["O", 0.142, 0.4253, 0.4147], ["N", 0.9592, 0.716, 0.4146], ["O", 0.8211, 0.5197, 0.8095], ["Ti", 0.7152, 0.6745, 0.6845], ["Al", 0.5271, 0.0359, 0.9577], ["O", 0.6794, 0.302, 0.7841], ["O", 0.5415, 0.2426, 0.6067], ["Al", 0.8725, 0.8272, 0.8769], ["O", 0.5993, 0.707, 0.1274], ["O", 0.1011, 0.2108, 0.5276], ["O", 0.9092, 0.1062, 0.1259], ["Al", 0.9114, 0.093, 0.7431], ["Al", 0.2948, 0.5661, 0.1932], ["Ti", 0.0634, 0.1126, 0.191], ["Al", 0.3959, 0.031, 0.7302], ["Al", 0.2457, 0.2886, 0.1107], ["Al", 0.4059, 0.1727, 0.5263], ["O", 0.5875, 0.9203, 0.0872], ["O", 0.8273, 0.8959, 0.0102], ["O", 0.1154, 0.3095, 0.7827], ["Ti", 0.467, 0.8095, 0.1867], ["Al", 0.15, 0.4655, 0.7702], ["O", 0.4513, 0.0215, 0.5838], ["O", 0.42, 0.9502, 0.2569], ["Ti", 0.6566, 0.4506, 0.8426], ["N", 0.4784, 0.4136, 0.8207], ["N", 0.5476, 0.7776, 0.3515], ["O", 0.1209, 0.9065, 0.4893], ["O", 0.1769, 0.944, 0.9101], ["Al", 0.1323, 0.0596, 0.4675], ["O", 0.182, 0.02, 0.1465], ["O", 0.4883, 0.653, 0.9001], ["O", 0.0387, 0.5156, 0.6586], ["O", 0.4764, 0.1221, 0.39], ["Ti", 0.4551, 0.1183, 0.2225], ["O", 0.6007, 0.5656, 0.718], ["O", 0.3141, 0.1724, 0.6707], ["Ti", 0.6993, 0.8221, 0.4148], ["Ti", 0.8073, 0.4478, 0.1313], ["O", 0.9332, 0.4932, 0.2683], ["O", 0.1306, 0.6027, 0.2387], ["O", 0.6381, 0.9688, 0.4486], ["O", 0.3662, 0.2661, 0.2224], ["O", 0.3422, 0.7272, 0.7375]]}, "run_times": ["r²SCAN and HSE06 on the channel in our DFT code, 2 runs (3 to 12 atoms): 8 to 30 s each on 16 vCPUs (AMD EPYC, Intel Xeon).", "melt, quench and vibrations of the glass with PET-MAD, 6 runs (112 atoms): 2,227 to 2,305 s each on 4 vCPUs (AMD EPYC).", "r²SCAN relaxation of the glass in our DFT code, 6 runs (112 atoms): 220 to 938 s each on 16 vCPUs (AMD EPYC).", "levels of the glass in our DFT code, once with HSE06 and twice with dielectric-dependent PBE0, 6 runs (112 atoms): 280 to 652 s each on 16 vCPUs (AMD EPYC).", "melt and quench of the film with PET-MAD, 16 runs (140 atoms): 2,239 to 4,542 s each on 4 vCPUs (AMD EPYC).", "relaxation of the sheet on the film with PET-MAD and D3, 16 runs (176 atoms): 409 to 1,082 s each on 4 vCPUs (AMD EPYC).", "r²SCAN+rVV10 relaxation of the stack in our DFT code, 16 runs (176 atoms): 71 to 265 s each on 16 vCPUs (AMD EPYC, Intel Xeon)."]}